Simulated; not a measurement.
{"material": "amorphous SiO₂/largely crystalline HfO₂ with an oxide layer of 75% Pm and 25% Mg", "family": "dipole layers between amorphous silica and largely crystalline hafnia", "design": {"dopant": "Pm", "codopant": "Mg", "share": 25}, "added_cations_1e14_per_cm2": {"Mg": 1.81, "Pm": 5.44}, "method": "Learned potentials made this structure. NEP89 quenched the two films, and PET-MAD relaxed them, and then, with every mass set to 25 u, melted the middle of the stack at 5000 K, held it at 3200 K for 4.5 ps, cooled it to 1400 K in 9 ps and then to 100 K, and relaxed it. r²SCAN in our DFT code at 500 eV (PAW, Γ point, dipole correction) then relaxed it for up to 12 steps, towards 0.12 eV/Å. Atoms tagged 0 stayed where the potentials put them, and those tagged 2 moved as one body. The undoped stacks' and crystalline oxides' values were calculated beforehand in our DFT code, with the same PAW files. A threshold shift is the vacuum step of a blank, which is the same stack with a layer of HfO₂, less this stack's. The learned potential is poor for open 4f shells, so it melted La in place of Pm, and only the DFT relaxation tells the two apart. There Pm is trivalent, with its 4f electrons held in the core, so their levels are left out of the gap.", "check_against_measurements": "This method missed its check: for six elements, differences between mean shifts were 0.32 V off, where 0.25 was allowed and predicting no change gives 0.44. That supports a large change's direction, and not its size. The other quantities are unchecked. No measured shift was compared for Pm.", "limits": "There is no silicon channel, gate metal or fixed charge, and the layer was put at the interface by hand. The potentials have no explicit long-range electrostatics. PET-MAD's energies favour large dipoles more than r²SCAN's do, so it probably exaggerates differences between layers. The slab's free faces can set its gap. The melt's height is fixed by an assumed volume for each oxide, which the added thickness mostly repeats.", "note": "This is one small glass. Its step scatters from glass to glass by 0.6 to 1.2 V, depending on the layer, so only the mean of many is a prediction. A state's shares are as our DFT code divides it among the atoms, and another division would give other shares.", "caution": "Some of these results are doubtful; see the notes after them.", "zero_of_the_shifts": "The blank only adds HfO₂ to HfO₂, which should shift nothing, yet its vacuum step lies 0.26 ± 0.05 V from that of the stack with no layer, for an unknown cause. So the zero of these shifts is unsure by about that much, and those from the blank were mostly more negative than the measured ones.", "threshold_shift_of_all_cells_V": {"mean": -0.619, "standard_error": 0.078, "cells": 128, "mean_from_the_stack_with_no_layer": -0.355}, "r2SCAN": {"vacuum_step_hafnia_less_silica_eV": -0.399, "slab_gap_eV": 4.518, "highest_filled_state_shares": {"O": 0.95, "Si": 0.0, "Hf": 0.04, "Pm": 0.0, "Mg": 0.0}, "lowest_empty_state_shares": {"O": 0.67, "Si": 0.19, "Hf": 0.05, "Pm": 0.06, "Mg": 0.03}, "threshold_shift_V": -1.145, "largest_force_left_eV_per_angstrom": 0.238, "dopants": {"Mg": {"effective_coordination_number": 3.77, "oxygen_bond_angstrom": 1.953, "share_of_its_oxygens_on_Si": 0.75, "share_of_its_oxygens_on_Hf": 0.25}, "Pm": {"effective_coordination_number": 6.11, "oxygen_bond_angstrom": 2.399, "share_of_its_oxygens_on_Si": 0.52, "share_of_its_oxygens_on_Hf": 0.55}}, "Si_O_Si_bridges": 42, "oxygens_on_one_Si": 13, "O_O_bonds": 0}, "structure_from_the_learned_potentials": {"cell_angstrom": [10.5, 10.5, 29.0], "elements": "O Si Si Si O O O Si O O O O O O O Si O O Si Si O O Si O O Si O O Si O Si O Si O Si O O O Si O O O O O Si Si O O O Si O O O O Si O O Si O O O O O Si O Si O Si Si Si O O O O O Hf O Hf O O Hf Hf Hf Hf Hf O O O Hf O O O O Hf O Hf O O O O O O O O O O O O O Hf O Hf Hf O Hf Hf O O O O Hf Hf O O O Hf O O Hf O Hf Hf Hf O O O Hf O O O O Hf O O Pm O O Pm Pm O O O Mg O Pm Mg O Pm O O O O Pm", "tags": "1110101001101010110001001000111010000111111011110110101010000101001110101111211111112121212222212212122212221221222111112111222111222211221221211111111111111111111", "positions_angstrom": [[1.45, 0.098, 19.839], [6.879, 8.266, 10.29], [1.702, 8.475, 12.028], [6.634, 8.382, 7.436], [1.575, 2.557, 16.45], [3.826, 2.789, 8.751], [8.986, 7.698, 13.066], [9.465, 2.589, 8.204], [0.504, 2.255, 7.74], [6.579, 2.921, 18.247], [0.628, 8.192, 10.734], [0.215, 10.23, 7.698], [3.35, 2.212, 13.817], [9.564, 5.928, 6.016], [8.567, 8.333, 10.406], [0.152, 10.073, 6.062], [8.382, 2.901, 13.426], [6.513, 4.127, 11.396], [8.408, 1.641, 5.767], [4.251, 2.934, 7.211], [5.741, 6.997, 7.438], [4.48, 0.126, 12.838], [5.97, 5.375, 7.359], [7.142, 5.053, 6.295], [6.346, 6.719, 10.451], [5.689, 0.572, 6.029], [8.088, 7.968, 6.893], [10.138, 7.206, 8.327], [0.601, 2.392, 10.561], [10.362, 5.519, 13.616], [5.897, 5.126, 10.297], [8.391, 1.663, 7.402], [3.459, 3.39, 10.203], [6.766, 9.087, 8.878], [2.854, 0.858, 6.075], [1.548, 0.157, 5.403], [4.211, 0.313, 5.359], [1.194, 0.983, 9.932], [9.905, 7.365, 9.991], [6.019, 2.196, 12.96], [4.262, 4.824, 10.354], [0.677, 7.456, 15.433], [1.811, 3.49, 10.388], [4.683, 4.481, 6.912], [9.204, 6.172, 12.624], [4.63, 9.091, 12.26], [5.995, 9.13, 11.318], [9.638, 2.59, 9.828], [3.076, 2.492, 6.15], [6.949, 3.773, 12.975], [9.635, 6.075, 10.978], [6.43, 4.784, 8.795], [0.967, 9.721, 12.773], [9.149, 4.119, 7.807], [7.092, 8.752, 16.526], [2.651, 0.53, 7.685], [1.768, 7.162, 13.0], [9.586, 7.378, 6.794], [9.504, 0.503, 5.368], [8.792, 3.213, 5.368], [6.974, 1.133, 5.178], [3.981, 2.295, 11.263], [6.045, 9.573, 6.523], [4.46, 1.775, 12.719], [5.433, 1.809, 7.066], [8.686, 4.574, 6.314], [0.215, 2.208, 12.113], [9.492, 1.704, 13.117], [1.115, 6.387, 14.295], [1.196, 0.878, 8.319], [6.058, 4.228, 14.285], [10.424, 8.464, 5.896], [8.506, 0.07, 19.832], [4.936, 2.813, 20.225], [1.452, 2.78, 20.118], [8.416, 6.782, 18.411], [10.165, 1.375, 22.006], [3.139, 4.248, 19.726], [4.906, 8.026, 20.057], [8.389, 2.799, 20.124], [4.99, 1.599, 18.575], [10.149, 4.256, 19.718], [10.244, 9.477, 19.633], [6.688, 9.52, 19.758], [6.665, 5.154, 23.395], [4.894, 6.146, 16.242], [4.917, 9.106, 23.759], [4.786, 1.307, 16.352], [4.917, 7.738, 22.289], [7.838, 7.35, 16.175], [3.161, 3.904, 21.809], [6.665, 6.622, 22.0], [10.169, 3.903, 21.812], [10.165, 5.152, 23.398], [3.163, 1.374, 22.004], [8.391, 1.633, 18.404], [4.912, 3.857, 23.76], [1.418, 9.103, 23.761], [9.878, 5.466, 17.8], [10.164, 6.622, 22.005], [4.903, 0.083, 19.968], [1.417, 3.856, 23.772], [1.414, 1.045, 23.822], [8.415, 1.049, 23.82], [6.714, 5.71, 18.216], [8.412, 6.301, 23.818], [6.672, 3.901, 21.812], [4.916, 1.047, 23.813], [8.389, 2.199, 16.406], [4.916, 2.488, 22.288], [6.673, 9.151, 21.806], [1.447, 1.677, 18.378], [1.414, 7.737, 22.286], [1.414, 6.299, 23.819], [8.416, 7.74, 22.287], [3.85, 9.945, 16.4], [5.685, 9.148, 15.793], [10.17, 2.882, 18.247], [3.248, 5.439, 17.996], [1.484, 8.081, 19.996], [10.165, 10.4, 23.392], [3.173, 9.367, 19.692], [3.339, 2.874, 18.243], [8.37, 8.021, 20.106], [3.167, 6.623, 22.004], [6.668, 10.403, 23.391], [10.167, 9.152, 21.805], [6.668, 0.42, 18.177], [6.662, 4.268, 19.735], [10.301, 0.384, 17.916], [1.414, 2.49, 22.295], [8.417, 2.492, 22.293], [3.164, 10.399, 23.391], [8.42, 3.857, 23.77], [3.514, 8.343, 17.794], [8.466, 5.367, 19.957], [3.164, 5.152, 23.396], [6.669, 1.374, 22.001], [3.182, 0.332, 18.093], [4.917, 6.299, 23.822], [8.419, 9.106, 23.762], [4.896, 6.642, 18.216], [3.164, 9.151, 21.804], [4.884, 5.331, 19.875], [1.378, 6.76, 17.789], [3.193, 8.814, 11.472], [2.247, 10.128, 15.359], [6.822, 1.253, 15.153], [3.612, 3.822, 15.912], [8.686, 0.389, 12.747], [10.411, 1.46, 14.453], [8.084, 9.939, 16.082], [1.808, 0.895, 13.885], [1.889, 5.221, 15.13], [10.355, 9.602, 15.799], [9.513, 9.296, 12.133], [4.828, 7.985, 13.364], [6.228, 6.592, 14.496], [7.875, 5.317, 12.987], [1.352, 5.294, 19.736], [9.964, 8.256, 18.008], [6.697, 8.325, 18.08], [10.175, 3.587, 15.88]]}, "structure_after_r2SCAN": {"cell_angstrom": [10.5, 10.5, 29.0], "elements": "O Si Si Si O O O Si O O O O O O O Si O O Si Si O O Si O O Si O O Si O Si O Si O Si O O O Si O O O O O Si Si O O O Si O O O O Si O O Si O O O O O Si O Si O Si Si Si O O O O O Hf O Hf O O Hf Hf Hf Hf Hf O O O Hf O O O O Hf O Hf O O O O O O O O O O O O O Hf O Hf Hf O Hf Hf O O O O Hf Hf O O O Hf O O Hf O Hf Hf Hf O O O Hf O O O O Hf O O Pm O O Pm Pm O O O Mg O Pm Mg O Pm O O O O Pm", "tags": "1110101001101010110001001000111010000111111011110110101010000101001110101111211111112121212222212212122212221221222111112111222111222211221221211111111111111111111", "positions_angstrom": [[1.991, 0.343, 19.436], [6.937, 8.309, 10.303], [1.768, 8.548, 11.915], [6.634, 8.382, 7.436], [2.05, 2.734, 16.031], [3.826, 2.789, 8.751], [8.874, 7.754, 12.964], [9.465, 2.589, 8.204], [0.504, 2.255, 7.74], [7.09, 3.163, 17.836], [0.761, 8.329, 10.562], [0.215, 10.23, 7.698], [3.759, 2.616, 13.759], [9.564, 5.928, 6.016], [8.629, 8.399, 10.37], [0.152, 10.073, 6.062], [8.593, 3.041, 13.404], [6.677, 4.187, 11.326], [8.408, 1.641, 5.767], [4.251, 2.934, 7.211], [5.741, 6.997, 7.438], [4.702, 0.3, 12.872], [5.97, 5.375, 7.359], [7.142, 5.053, 6.295], [6.404, 6.762, 10.467], [5.689, 0.572, 6.029], [8.088, 7.968, 6.893], [10.138, 7.206, 8.327], [0.678, 2.467, 10.499], [10.546, 5.733, 13.605], [5.961, 5.168, 10.297], [8.391, 1.663, 7.402], [3.549, 3.426, 10.204], [6.766, 9.087, 8.878], [2.854, 0.858, 6.075], [1.548, 0.157, 5.403], [4.211, 0.313, 5.359], [1.222, 1.018, 9.922], [10.0, 7.47, 9.963], [6.308, 2.307, 12.92], [4.332, 4.87, 10.367], [1.274, 7.599, 15.194], [1.906, 3.536, 10.34], [4.683, 4.481, 6.912], [9.362, 6.274, 12.583], [4.679, 9.266, 12.277], [6.074, 9.177, 11.348], [9.677, 2.618, 9.814], [3.076, 2.492, 6.15], [7.135, 3.886, 12.91], [9.822, 6.188, 10.969], [6.43, 4.784, 8.795], [0.862, 9.498, 12.841], [9.149, 4.119, 7.807], [7.657, 8.903, 16.092], [2.651, 0.53, 7.685], [2.0, 7.11, 12.65], [9.586, 7.378, 6.794], [9.504, 0.503, 5.368], [8.792, 3.213, 5.368], [6.974, 1.133, 5.178], [4.173, 2.347, 11.222], [6.045, 9.573, 6.523], [4.735, 1.936, 12.688], [5.433, 1.809, 7.066], [8.686, 4.574, 6.314], [0.325, 2.397, 12.041], [9.726, 1.862, 13.105], [1.478, 6.477, 14.059], [1.196, 0.878, 8.319], [6.139, 4.508, 14.07], [10.424, 8.464, 5.896], [9.051, 0.313, 19.413], [5.449, 3.059, 19.781], [2.024, 3.026, 19.669], [8.955, 6.999, 17.979], [10.717, 1.651, 21.565], [3.676, 4.472, 19.28], [5.457, 8.283, 19.62], [8.923, 3.066, 19.701], [5.517, 1.832, 18.121], [10.69, 4.502, 19.296], [10.779, 9.718, 19.183], [7.24, 9.772, 19.312], [7.217, 5.43, 22.953], [5.38, 6.404, 15.906], [5.468, 9.382, 23.318], [5.3, 1.418, 15.929], [5.468, 8.014, 21.847], [8.288, 7.458, 15.745], [3.712, 4.18, 21.367], [7.216, 6.898, 21.559], [10.72, 4.179, 21.37], [10.716, 5.428, 22.956], [3.715, 1.65, 21.562], [8.931, 1.869, 18.004], [5.464, 4.133, 23.318], [1.969, 9.379, 23.319], [10.441, 5.68, 17.359], [10.716, 6.898, 21.563], [5.452, 0.332, 19.521], [1.969, 4.132, 23.33], [1.966, 1.321, 23.38], [8.966, 1.325, 23.379], [7.234, 5.954, 17.828], [8.963, 6.577, 23.377], [7.224, 4.177, 21.37], [5.468, 1.323, 23.372], [8.849, 2.45, 16.074], [5.467, 2.764, 21.846], [7.224, 9.427, 21.364], [1.99, 1.884, 17.951], [1.966, 8.013, 21.844], [1.966, 6.575, 23.377], [8.967, 8.015, 21.845], [4.353, 10.099, 15.952], [6.282, 9.35, 15.337], [10.709, 3.099, 17.848], [3.75, 5.711, 17.609], [2.026, 8.324, 19.538], [10.717, 10.676, 22.95], [3.712, 9.637, 19.257], [3.903, 3.135, 17.745], [8.921, 8.272, 19.657], [3.718, 6.899, 21.563], [7.219, 10.679, 22.949], [10.719, 9.428, 21.363], [7.218, 0.658, 17.722], [7.19, 4.507, 19.307], [10.863, 0.594, 17.488], [1.966, 2.766, 21.854], [8.969, 2.768, 21.852], [3.716, 10.675, 22.949], [8.972, 4.133, 23.328], [4.012, 8.564, 17.381], [9.017, 5.621, 19.523], [3.716, 5.428, 22.954], [7.22, 1.65, 21.559], [3.718, 0.552, 17.666], [5.468, 6.575, 23.38], [8.97, 9.382, 23.32], [5.414, 6.892, 17.864], [3.716, 9.427, 21.362], [5.407, 5.577, 19.48], [1.901, 7.017, 17.505], [3.239, 9.103, 11.467], [2.635, 10.407, 15.139], [7.341, 1.288, 14.93], [4.163, 4.254, 15.562], [8.859, 0.551, 12.821], [10.738, 1.643, 14.355], [8.69, 10.067, 15.713], [2.225, 1.669, 14.426], [2.256, 5.26, 14.772], [10.911, 9.707, 15.4], [9.497, 9.38, 12.166], [4.812, 8.168, 13.405], [6.55, 6.862, 14.14], [8.077, 5.366, 12.894], [1.877, 5.546, 19.329], [10.512, 8.472, 17.566], [7.246, 8.551, 17.654], [10.601, 3.836, 15.641]]}, "notes_on_the_results": {"known_limit": "Where our DFT code holds a lanthanide's 4f shell in the core, it uses pslibrary's PAW files with an added f projector. That projector was set by agreement with VASP, so a repeat in VASP isn't wholly independent. "}, "run_times": ["melt and quench of 2 cells with the learned potential PET-MAD, 64 runs (163 atoms): 2,687 to 6,973 s each on 4 vCPUs (AMD EPYC, Intel Xeon).", "r²SCAN relaxation in our DFT code, 128 runs (163 atoms): 160 to 1,145 s each on 16 vCPUs (AMD EPYC, Intel Xeon).", "HSE06 single point in our DFT code, 4 runs (163 atoms): 549 to 961 s each on 16 vCPUs (AMD EPYC, Intel Xeon)."]}